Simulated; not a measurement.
{"formula": "CdH2SCl2", "space_group": "Cmc2_1", "property": "electric field gradients and quadrupole couplings", "method": {"name": "r²SCAN+rVV10", "program": "dft", "known_error": "In our tests on 74 crystals, 83 quadrupole couplings of various elements lay typically 10% from the measured ones, and within 25% four times in five, though small ones can be far off."}, "notes": ["The gradients are for atoms at rest. Vzz is the tensor's principal value of largest size. A coupling is the size of eQVzz/h, for the isotope's tabulated quadrupole moment Q (Stone, IAEA, INDC(NDS)-0833, 2021).", "Our tests had no ²H.", "The remaining notes are on the crystal's structure and ground state.", "The gap in r²SCAN+rVV10 is typically 20 to 30% too narrow, by our tests."], "caution": "Some of these results are doubtful; see the notes after them.", "values": {"sites": {"Cd": {"Vzz_1e21_V_per_m2": 5.47, "asymmetry": 0.8}, "H": {"Vzz_1e21_V_per_m2": 1.89, "asymmetry": 0.07, "isotope": "2H", "quadrupole_coupling_size_MHz": 0.13, "highest_NQR_line_MHz": 0.1}, "S": {"Vzz_1e21_V_per_m2": -13.8, "asymmetry": 0.89, "isotope": "33S", "quadrupole_coupling_size_MHz": 23.1, "highest_NQR_line_MHz": 13.0}, "Cl": {"Vzz_1e21_V_per_m2": -8.12, "asymmetry": 0.3, "Vzz_axis": "at 28° to the line to its nearest atom, an H", "isotope": "35Cl", "quadrupole_coupling_size_MHz": 16.0, "highest_NQR_line_MHz": 8.15}}}, "structure": {"cell": {"a": 10.149, "b": 7.055, "c": 6.347}, "sites": [["Cd", "4a", 0, 0.1132, 0], ["H", "8b", 0.097, 0.3174, 0.3965], ["S", "4a", 0, 0.389, 0.273], ["Cl", "8b", 0.167, 0.1139, 0.6962]], "relaxed_in": "r²SCAN+rVV10", "starting_structure": "a calculated one from the Alexandria database"}, "ground_state": {"method": "r²SCAN+rVV10", "program": "dft", "energy_above_hull_meV_per_atom": 38, "magnetic_order": "none"}, "notes_on_the_results": {"notes": ["By Löwdin's projections, Cl's p orbital along the axis of Vzz holds 1.95 electrons, and the two across it 1.86 each on average. These counts move charge from anions to cations, so they compare only between sites with like neighbours, and to about 0.03 electron. In our tests an imbalance of under 0.2 electron followed the gradient poorly.", "Where the asymmetry is near 1, Vzz's sign and axis say little."]}, "run_times": {"this_property": ["r²SCAN+rVV10 single point with electric field gradients (12 atoms, 180 k-points): 26 s on 4 vCPUs (Intel Xeon).", "r²SCAN+rVV10 single point (12 atoms, 180 k-points): 30 s on 4 vCPUs (Intel Xeon).", "Together these used 3.7 vCPU-minutes."]}}